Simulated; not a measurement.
{"film": "amorphous In–Ga–Zn oxide (In:Ga:Zn = 1:1:2)", "defect": "one added H", "method": "Plane-wave PAW DFT in VASP 6.6.1, with the potentials In_d, Ga_d_GW, Zn, O and H, at 450 eV, in a periodic amorphous cell of about 72 metal atoms, made self-consistent at the one k-point (¼, ¼, ¼). Each run begins with a rough one in PBEsol, which in a charged cell gives a BRMIX warning, as it starts from neutral atoms. Every run is a single point at a structure that r²SCAN relaxed in our DFT code, in a cell that a learned potential had quenched. A defect's structure is a minimum from a search about one site. It needn't be the lowest there, nor its charge the stable one. The cell has one defect for about 100 O, and a uniform background cancels any charge. Its O are matched to the perfect film's by the least movement, which also names any vacant site, and a distance from the defect is from the nearest of that site and its H. r²SCAN and LAK are meta-GGAs, and HSE06 is a screened hybrid. A quadrupole coupling, as NMR sees it, is C_Q = eQV_zz/h, where V_zz is the largest principal value in size of the electric field gradient at the nucleus, with the atoms at rest and no spin. η is that tensor's asymmetry, from 0 to 1, and near 1 the sign of C_Q means little. Q is 2.85783 for ²H, −25.58 for ¹⁷O, 772 for ¹¹⁵In, 107 for ⁷¹Ga and 122 for ⁶⁷Zn, in mb (Pyykkö, Mol. Phys. 116, 1328, 2018), the last good to 8%. The cores are frozen, so their polarisation is left out. The atoms described are any H, any hydroxyl's O, the nearest metal to any H on metal and, where electrons are trapped, the nearby metal or pair of metals whose spheres gain most s electrons in r²SCAN. Beside an H, those must also match the metals that hold the electrons in our DFT code. If that leaves no O or no metal, the most changed one is added, which is that within 4 Å whose 1s level the defect moves most, up or down. In, Ga and Zn count as bonded to O within 2.65, 2.35 and 2.5 Å, and to H within 2.45, 2.2 and 2.25, and H to O within 1.3.", "film's_making": "The film is modelled by 8 cubic, periodic and stoichiometric cells of 162 atoms, with no surface and no hydrogen of their own. A learned potential cooled each from a melt, at 30 K/ps from 1,900 to 700 K, at no pressure. Most compositions were cooled more slowly, but those like this one then tend to crystallise. r²SCAN relaxed the cells to zero pressure, though a cube keeps a shear stress of about 1 GPa, and aged them: it put a vacancy (neutral, and +2) or a proton at each O, or a hydride beside each metal atom, relaxed, undid that and relaxed again, and kept any form that was over 0.04 eV lower with no O–O or metal–metal bond. A wider search can still find lower ones. A sputtered or ALD film isn't made so, and its structure may differ.", "known_errors": "Against PySCF's r²SCAN with all electrons in 11 small molecules, the gradients at In, Ga and Zn were on average 10 to 12% too small with the usual potentials, and 2 to 4% with semicore ones, which free the next s and p shells. With either they were about 4% too small at O, and 3% too large at H. In four cells of amorphous InGaZnO₄, semicore potentials raised In's by 10%, Ga's by 9% and Zn's by 4%. No value here is corrected for that. In five defects' cells with the usual potentials, a cutoff of 600 eV or four k-points moved an element's in r²SCAN by under 1% on average. No larger cell was tried, and no second code has repeated a film.", "lab_check": "Against seven measured couplings of Zn, Ga and O in crystalline oxides and hydroxides, r²SCAN's median miss was 20%, which misses our bar of 15%, LAK's 20% and HSE06's 18%. r²SCAN's were 20 to 26% too small at three Ga, 43% at the one Zn, and up to 17% too large at three O. With semicore potentials, which we tried afterwards, its median miss was 18%. We found none at In or H, or in a film.", "series": "Quadrupole couplings: added H atoms in amorphous In–Ga–Zn oxide (In:Ga:Zn = 1:1:2)", "cell": {"name": "cell 5, site 79", "atoms_with_no_defect": "In18 Ga18 Zn36 O90", "side_Å": 12.83, "film's_density_g/cm³": 5.67}, "charge": "−1", "hydrogen_is": "a hydroxyl", "atoms_within_4_Å_of_the_defect_or_described_below,_by_their_numbers_in_this_cell,_xyz_in_Å": "H 162: 0.00 0.00 0.00; O 79: 0.98 -0.35 -0.04; O 156: -1.43 0.36 -0.17; Ga 30: 1.90 1.22 -0.58; Ga 31: -1.90 -1.35 0.45; O 78: -0.77 -1.59 1.98; In 15: 1.56 -1.71 1.62; In 17: 0.67 -2.36 -1.43; In 14: -1.19 1.65 -2.09; Zn 69: -2.03 1.97 0.69; O 126: 1.27 2.66 0.38; O 75: -1.34 -2.61 -0.78; Zn 60: -0.78 0.06 3.16; O 93: 1.84 1.49 -2.38; O 131: 0.17 -1.38 -3.14; O 143: 1.22 -0.27 3.35; O 128: -1.39 1.94 2.68; Zn 44: 0.81 0.36 -3.62; O 108: 1.52 -3.41 0.27; O 155: 2.88 -1.83 -1.54; O 103: 3.70 1.10 -0.13; O 148: -1.77 3.38 -0.80", "about_this_form": ["A wider search in r²SCAN has since found a lower form at this site and charge.", "In r²SCAN this form's highest filled level lies over the conduction edge or within 0.3 eV of it, so in a larger cell the band may take its electrons.", "Its H is bonded as at charge +1, and metals nearby trap the two further electrons. Except in Ga-rich films with no In, such forms nearly always lie over their site's form at +1 in HSE06, even with the Fermi level at the conduction edge.", "The film doesn't go back once this defect is undone, so its changes include a lasting rearrangement."], "nuclei": [{"nucleus": "²H of atom 162", "is": "a hydroxyl's H", "neighbours_(and_how_many_O_each_metal_has)": "nearest O at 1.038 and 1.48 Å; its O has Ga at 1.90 Å (4 O), In at 2.22 Å (6 O), In at 2.47 Å (6 O)", "C_Q_MHz": {"r²SCAN": 0.119, "LAK": 0.113, "HSE06": 0.118}, "η": {"r²SCAN": 0.23, "LAK": 0.25, "HSE06": 0.23}}, {"nucleus": "¹⁷O of atom 79", "is": "a hydroxyl's O", "neighbours_(and_how_many_O_each_metal_has)": "Ga at 1.90 Å (4 O), In at 2.22 Å (6 O), In at 2.47 Å (6 O); H at 1.038 Å", "from_the_defect_Å": 1.04, "in_the_perfect_film": "Ga at 1.88 Å (4 O), Zn at 2.06 Å (4 O), In at 2.15 Å (6 O), In at 2.44 Å (6 O)", "moved_from_there_Å": 0.15, "in_the_perfect_film_in_r²SCAN": {"C_Q_MHz": -3.19, "η": 0.85}, "C_Q_MHz": {"r²SCAN": 4.08, "LAK": 4.02, "HSE06": 4.2}, "η": {"r²SCAN": 0.23, "LAK": 0.39, "HSE06": 0.19}}, {"nucleus": "¹¹⁵In of atom 14", "is": "a metal with a share of the trapped electrons", "neighbours": "O at 2.23, 2.23 and 2.33 Å; nearest metal Zn at 2.84 Å", "from_the_defect_Å": 2.91, "in_the_perfect_film": "O at 2.04, 2.10, 2.13, 2.15 and 2.20 Å; nearest metal Ga at 2.95 Å", "moved_from_there_Å": 1.95, "s_electrons_gained_in_r²SCAN": 0.34, "in_the_perfect_film_in_r²SCAN": {"C_Q_MHz": 229, "η": 0.83}, "C_Q_MHz": {"r²SCAN": 194, "LAK": -208, "HSE06": 199}, "η": {"r²SCAN": 0.93, "LAK": 0.91, "HSE06": 0.95}}], "other_atoms_within_4_Å": {"columns": "the atom (and its neighbours), its distance from the defect in Å, C_Q in MHz in the perfect film in r²SCAN, the same here in r²SCAN, LAK and HSE06, and η here in r²SCAN", "rows": ["O 156 (InGaZn, was InGaZn2) 1.48 -3.40 -3.84 -3.55 -4.06 0.55", "Ga 30 (4 O) 2.33 -14.9 -10.1 -10.4 -10.8 0.53", "Ga 31 (4 O) 2.37 -13.6 -11.5 -11.4 -12.0 0.90", "O 78 (InGaZn2) 2.65 2.94 -2.33 -2.18 -2.40 0.82", "In 15 (6 O) 2.82 83 -84 -83 -88 0.51", "In 17 (6 O) 2.84 319 314 312 333 0.78", "Zn 69 (4 O) 2.91 29.4 -22.6 -22.8 -23.4 0.50", "O 126 (InGaZn) 2.98 4.22 4.53 4.22 4.74 0.96", "O 75 (InGaZn) 3.04 5.37 5.70 5.29 5.94 0.25", "Zn 60 (4 O) 3.25 -14.5 11.8 12.0 12.0 0.81", "O 93 (GaZn2) 3.35 4.65 4.42 4.23 4.77 0.66", "O 131 (InZn2) 3.44 4.42 4.33 4.00 4.60 0.34", "O 143 (In2Zn2) 3.58 1.36 2.27 2.14 2.40 0.37", "O 128 (GaZn3) 3.59 -3.08 2.09 1.94 2.21 0.87", "Zn 44 (4 O) 3.73 -21.8 -21.5 -21.8 -22.3 0.55", "O 108 (In3Zn) 3.74 -2.60 -2.46 -2.34 2.59 0.94", "O 155 (In2Zn2) 3.75 2.27 2.69 2.55 2.78 0.03", "O 103 (InGaZn2) 3.86 3.46 2.98 2.85 3.08 0.77", "O 148 (In3Zn, was In3) 3.89 6.11 -3.28 -3.11 3.48 0.96"]}, "run_times": ["r²SCAN ground state, with core levels and field gradients, in VASP, 2 runs (162 to 163 atoms): 559 to 723 s each on 16 vCPUs (AMD EPYC).", "LAK ground state, with core levels and field gradients, in VASP (163 atoms): 710 s on 16 vCPUs (Intel Xeon).", "HSE06 ground state, with core levels and field gradients, in VASP (163 atoms): 2,653 s on 16 vCPUs (Intel Xeon)."]}